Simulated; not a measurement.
{"formula": "Cs3Ca2CuCl9", "space_group": "C2/m", "property": "refractive index and optical absorption", "method": {"name": "r²SCAN+rVV10 by independent particles, moved to HSE06's gap, without excitons, local fields, phonons or spin–orbit coupling", "program": "dft", "known_error": "We have no test on magnets, and in our tests on 54 other crystals with direct gaps over 1.2 eV, it missed the refractive index measured below the gap by 3% on average."}, "notes": ["The onsets share the error of HSE06's gap. In our tests on 44 magnetic insulators of 3d metals, HSE06 missed the measured gap, mostly an edge of absorption, by 0.7 eV on average, and was usually too wide.", "Coordinates of k are in the reciprocal axes of the conventional cell.", "The remaining notes are on the crystal's structure and ground state.", "Without a U, the gap in r²SCAN+rVV10 of a compound with moments on an open d shell can be several times too narrow.", "r²SCAN+rVV10 can choose the wrong magnetic order, or give one to a crystal that really has none."], "caution": "Some of these results are doubtful; see the notes after them.", "values": {"refractive_index_at_long_wavelengths": 1.7, "electronic_permittivity": 2.87, "refractive_index_at_589_nm": 1.73, "refractive_index_at_589_nm_by_polarisation": {"at 3° from b": 1.71, "at 32° from c": 1.72, "at 33° from a": 1.75}, "birefringence_at_long_wavelengths": 0.026, "birefringence_at_589_nm": 0.032, "abbe_number": null, "onset_of_direct_absorption_at_1_per_μm_eV": 2.75, "onset_above_band_gap_eV": 0.19, "onset_of_direct_absorption_at_10_per_μm_eV": 3.75, "direct_absorption_at_589_nm_per_μm": 0, "efficiency_of_an_ideal_solar_cell_0.5_μm_thick_by_direct_absorption_percent": 3.2}, "structure": {"cell": {"a": 12.671, "b": 7.439, "c": 9.034, "beta": 91.7}, "sites": [["Cs", "2a", 0, 0, 0], ["Cs", "4i", 0.3374, 0, 0.3324], ["Ca", "4i", 0.3305, 0, 0.82], ["Cu", "2c", 0, 0, 0.5], ["Cl", "2b", 0, 0.5, 0], ["Cl", "4e", 0.25, 0.25, 0], ["Cl", "4i", 0.1441, 0, 0.6573], ["Cl", "8j", 0.0861, 0.2403, 0.3454]], "relaxed_in": "r²SCAN+rVV10", "starting_structure": "a calculated one from the Alexandria database"}, "ground_state": {"method": "r²SCAN+rVV10", "program": "dft", "energy_above_hull_meV_per_atom": 27, "magnetic_order": "ferromagnetic", "kind_of_order_is_decided_in_this_method": false}, "notes_on_the_results": {"notes": ["Every transition is moved up by 1.99 eV, which makes the least direct gap 2.63 eV, as in HSE06. The band gap in HSE06 is 2.56 eV, and without phonons nothing is absorbed between the two.", "The transition across r²SCAN+rVV10's least direct gap, at the zone-boundary point k = (1, 0, −0.5), is forbidden or nearly so: its Kane energy 2|p|²/m is under 0.01 eV. No transition at that point up to 3.0 eV higher has a mean Kane energy of 1 eV.", "Some polarisation reaches 1 per μm at 2.72 eV, but from 2.86 to 3.47 eV none does, and only at 3.58 eV do they all. The first polarisation lies at 21° from a and the last at 31° from c, 82° apart. In between, the strongest absorption falls back to 0.00 per μm, at 3.01 eV.", "Up to 10 eV, the mean ε₂, smoothed by 0.1 eV, has peaks of 0.90 at 3.8 eV, 0.88 at 5.5 eV and 3.7 at 9.2 eV.", "The mean index rises by 0.0332 from 656 to 486 nm, for an Abbe number of 21.9, which doesn't count, since the crystal absorbs at or near those wavelengths.", "Sunlight (AM1.5G) offers 5.5 mA/cm² above the band gap of 2.56 eV, of which a film 500 nm thick on a mirror, with no reflection at its front, absorbs 1.6 by direct transitions. With only the radiative loss of a perfect absorber with that gap, a film's efficiency would be 3.2%. That is as uncertain as the absorption near the edge.", "The shift exceeds the gap that it corrects, so the strength of the absorption near the edge is uncertain. Where that absorption is strong, the index is uncertain too, even at long wavelengths. In a magnet one shift for all transitions is crude, and those within an ion's own shell, which colour many such crystals, are missing.", "A weaker band lies below the main absorption, and the onset at 1 per μm may be either's.", "The remaining notes are on the crystal's structure and ground state.", "The crystal's relaxation began in space group P-3m1 with 15 atoms in the primitive cell, and didn't keep that symmetry.", "The magnetic order is undecided, since the lowest states are too close to rank with confidence."]}, "run_times": {"this_property": ["HSE06 single point with band energies (15 atoms, 18 k-points, bands at 4 k-points, spin-polarised): 44 s on 16 vCPUs (Intel Xeon).", "r²SCAN+rVV10 single point with independent-particle optics (15 atoms, 84 k-points, 42-point k-mesh for the optics, 151 bands, k·p interpolation between the k-points, spin-polarised): 75 s on 16 vCPUs (Intel Xeon).", "r²SCAN+rVV10 single point with independent-particle optics (15 atoms, 84 k-points, 1 k-point for the optics, 34 empty bands, spin-polarised): 31 s on 16 vCPUs (Intel Xeon).", "Together these used 40 vCPU-minutes."]}}